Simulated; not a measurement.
{"series": "Scattering at the faces of Ru2Al3 (Os2Al3 type), flat and bare", "what_changes": "the face", "about": "These values are gathered from the members' own records, and the series may have further members that aren't given here. A pair of members is compared in the methods that have both. The methods disagree on it if two put it in opposite orders, each by more than any stated margin, and it's otherwise too close to tell if one is within that margin. Signs are counted likewise. A percentage is null where the mean size is within the margin. Agreement between methods doesn't show that they're right.", "quantities": [{"quantity": "drift_lost", "methods_and_checks": ["Plane-wave PAW DFT in the DFT code gave the probabilities with which the face reflects each Bloch state at the Fermi level of a half-infinite crystal into each other one. Boltzmann's equation then gave what that costs a current along the face, with the crystal's own band velocities and one mean free path for all states. Nothing is fitted. Each face is flat, and was relaxed in r²SCAN in its smallest repeat. All methods share those structures. Faces and their endings were chosen by their geometry, and not by their energies. drift_lost is 0 for a face that keeps every electron's velocity along it, and 1 for a diffuse one, and it passes 1 where electrons are turned back. One minus it is the specularity that gives a thick film the same resistivity under Fuchs' boundary condition on this crystal's own Fermi surface. That isn't the one that the free-electron formula would fit, nor the share that keeps its wavevector. The added resistivity times the thickness is for one such face on a film that is much thicker than the mean free path, and doesn't depend on that path. Both are means over the current's directions in the face, unless one is named. A point defect's cross-section is the rise in drift_lost over the flat bare face's, times the area for each defect. The atoms are frozen. Left out are roughness on scales beyond the cell, any conduction by surface states or by a covering layer itself, collisions while an electron lingers at the face, and a thin film's own quantised bands. This method missed its lab check. The main method differed from 14 measured rises in resistivity of thin single-crystal films, of 6 elemental metals, by a factor of 1.8 on average (all too low), with a guessed roughness or cover and the other face diffuse. In the one magnet it was over fourfold too low. It differed from 12 measured effects of covering or roughening a face by a factor of 2.0 on average, and on differences between one metal's covers did hardly better than predicting none. Nearly all of those measurements are from one laboratory. No compound has a firm check. Earlier calculations of scattering at faces missed too. For adsorbates in eight small cells, a cutoff of 570 eV, a thicker slab and a denser self-consistent mesh each moved drift_lost by at most 1.5%, four times the summed k-points by at most 3% (but one bare face's by 7%), and a deeper and finer relaxation by at most 6%. Cells 1.5 times as wide moved it by at most 3% for four rough faces and by +13% for an oxidised one, and raised four lone adsorbates' cross-sections by 0 to 23%. A smearing of 0.2 eV can itself change a face's reflections. Quantum wave packets, in tight-binding models fitted to DFT, were run on wide unrelaxed films 4 to 10 nm thick, with a lifetime of 15 fs. Their rise over the bulk's resistivity was the following multiple of this model's for the same finite film: 1.07 to 1.4 for rough Cu(111) and Cu(100), 1.4 to 1.6 for rough Rh(111), 1.6 to 2.4 for rough Mo(100), 0.8 to 0.9 for flat Cu(111), 1.2 to 1.3 for flat Rh(111), and 1.6 to 1.9 for flat Mo(100). On flat Cu(100) they gave a rise of 2 to 4%, where this model gives under 0.5%."], "members": [{"member": "Ru2Al3(001), ending in Al that lies 1.26 Å above the next layer, of Ru", "r²SCAN": 0.003, "PBEsol": 0.003, "LAK": 0.003}, {"member": "Ru2Al3(001), ending in Al that lies 1.51 Å above the next layer, of Ru", "r²SCAN": 0.004, "PBEsol": 0.004, "LAK": 0.004}, {"member": "Ru2Al3(101), ending in Al that lies 0.58 Å above the next layer, of Al (cut 1)", "r²SCAN": 1.029, "PBEsol": 1.02, "LAK": 1.031}, {"member": "Ru2Al3(101), ending in Al that lies 0.60 Å above the next layer, of Ru", "r²SCAN": 0.902, "PBEsol": 0.881, "LAK": 0.911}, {"member": "Ru2Al3(110)", "r²SCAN": 0.401, "PBEsol": 0.388, "LAK": 0.418}], "agreement": {"margin": 0.02, "all methods": {"on_each_member's_sign": {"agree": 3, "disagree": 0, "too_close_to_tell": 2}, "on_each_pair's_order": {"agree": 9, "disagree": 0, "too_close_to_tell": 1}}, "PBEsol against r²SCAN": {"on_each_member's_sign": {"agree": 3, "disagree": 0, "too_close_to_tell": 2}, "on_each_pair's_order": {"agree": 9, "disagree": 0, "too_close_to_tell": 1}, "mean_difference": -0.0086, "mean_absolute_difference_as_percent_of_the_mean_size": 1.8, "mean_absolute_difference_in_changes_between_members_as_percent_of_their_mean_size": 1.9}, "LAK against r²SCAN": {"on_each_member's_sign": {"agree": 3, "disagree": 0, "too_close_to_tell": 2}, "on_each_pair's_order": {"agree": 9, "disagree": 0, "too_close_to_tell": 1}, "mean_difference": 0.0056, "mean_absolute_difference_as_percent_of_the_mean_size": 1.2, "mean_absolute_difference_in_changes_between_members_as_percent_of_their_mean_size": 1.5}}}, {"quantity": "one face's added resistivity times the film's thickness, in µΩ cm nm", "methods_and_checks": ["Plane-wave PAW DFT in the DFT code gave the probabilities with which the face reflects each Bloch state at the Fermi level of a half-infinite crystal into each other one. Boltzmann's equation then gave what that costs a current along the face, with the crystal's own band velocities and one mean free path for all states. Nothing is fitted. Each face is flat, and was relaxed in r²SCAN in its smallest repeat. All methods share those structures. Faces and their endings were chosen by their geometry, and not by their energies. drift_lost is 0 for a face that keeps every electron's velocity along it, and 1 for a diffuse one, and it passes 1 where electrons are turned back. One minus it is the specularity that gives a thick film the same resistivity under Fuchs' boundary condition on this crystal's own Fermi surface. That isn't the one that the free-electron formula would fit, nor the share that keeps its wavevector. The added resistivity times the thickness is for one such face on a film that is much thicker than the mean free path, and doesn't depend on that path. Both are means over the current's directions in the face, unless one is named. A point defect's cross-section is the rise in drift_lost over the flat bare face's, times the area for each defect. The atoms are frozen. Left out are roughness on scales beyond the cell, any conduction by surface states or by a covering layer itself, collisions while an electron lingers at the face, and a thin film's own quantised bands. This method missed its lab check. The main method differed from 14 measured rises in resistivity of thin single-crystal films, of 6 elemental metals, by a factor of 1.8 on average (all too low), with a guessed roughness or cover and the other face diffuse. In the one magnet it was over fourfold too low. It differed from 12 measured effects of covering or roughening a face by a factor of 2.0 on average, and on differences between one metal's covers did hardly better than predicting none. Nearly all of those measurements are from one laboratory. No compound has a firm check. Earlier calculations of scattering at faces missed too. For adsorbates in eight small cells, a cutoff of 570 eV, a thicker slab and a denser self-consistent mesh each moved drift_lost by at most 1.5%, four times the summed k-points by at most 3% (but one bare face's by 7%), and a deeper and finer relaxation by at most 6%. Cells 1.5 times as wide moved it by at most 3% for four rough faces and by +13% for an oxidised one, and raised four lone adsorbates' cross-sections by 0 to 23%. A smearing of 0.2 eV can itself change a face's reflections. Quantum wave packets, in tight-binding models fitted to DFT, were run on wide unrelaxed films 4 to 10 nm thick, with a lifetime of 15 fs. Their rise over the bulk's resistivity was the following multiple of this model's for the same finite film: 1.07 to 1.4 for rough Cu(111) and Cu(100), 1.4 to 1.6 for rough Rh(111), 1.6 to 2.4 for rough Mo(100), 0.8 to 0.9 for flat Cu(111), 1.2 to 1.3 for flat Rh(111), and 1.6 to 1.9 for flat Mo(100). On flat Cu(100) they gave a rise of 2 to 4%, where this model gives under 0.5%."], "members": [{"member": "Ru2Al3(001), ending in Al that lies 1.26 Å above the next layer, of Ru", "r²SCAN": 0.05, "PBEsol": 0.05, "LAK": 0.05}, {"member": "Ru2Al3(001), ending in Al that lies 1.51 Å above the next layer, of Ru", "r²SCAN": 0.07, "PBEsol": 0.06, "LAK": 0.07}, {"member": "Ru2Al3(101), ending in Al that lies 0.58 Å above the next layer, of Al (cut 1)", "r²SCAN": 46.18, "PBEsol": 44.48, "LAK": 46.7}, {"member": "Ru2Al3(101), ending in Al that lies 0.60 Å above the next layer, of Ru", "r²SCAN": 40.46, "PBEsol": 38.42, "LAK": 41.29}, {"member": "Ru2Al3(110)", "r²SCAN": 20.44, "PBEsol": 19.19, "LAK": 21.42}], "agreement": {"margin": 0.3, "all methods": {"on_each_member's_sign": {"agree": 3, "disagree": 0, "too_close_to_tell": 2}, "on_each_pair's_order": {"agree": 9, "disagree": 0, "too_close_to_tell": 1}}, "PBEsol against r²SCAN": {"on_each_member's_sign": {"agree": 3, "disagree": 0, "too_close_to_tell": 2}, "on_each_pair's_order": {"agree": 9, "disagree": 0, "too_close_to_tell": 1}, "mean_difference": -1.0, "mean_absolute_difference_as_percent_of_the_mean_size": 4.7, "mean_absolute_difference_in_changes_between_members_as_percent_of_their_mean_size": 4.3}, "LAK against r²SCAN": {"on_each_member's_sign": {"agree": 3, "disagree": 0, "too_close_to_tell": 2}, "on_each_pair's_order": {"agree": 9, "disagree": 0, "too_close_to_tell": 1}, "mean_difference": 0.466, "mean_absolute_difference_as_percent_of_the_mean_size": 2.2, "mean_absolute_difference_in_changes_between_members_as_percent_of_their_mean_size": 2.1}}}]}